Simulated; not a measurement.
{"formula": "Ba6HfO8", "space_group": "Fm-3m", "property": "relaxed structure and formation energy", "method": {"name": "r²SCAN", "program": "dft", "known_error": "On oxides and halides in our tests, it missed measured formation enthalpies by 0.07 eV per atom and volumes by 1% on average. Its competing phases and elements may have used any of our builds. Put on one zero, their energies agreed within 0.13 meV per atom in nine of ten, but about one magnetic run in fifty ended in another state."}, "notes": ["A learned potential took the relaxation's first steps, and DFT finished it. No distortion of lower symmetry was looked for, except any that an order of spins or orbitals brings, so the crystal may be unstable against one.", "The values with spin–orbit coupling rest on a further run, with no atom moved. All the others leave it out.", "The hull is built from a list of measured and predicted phases of these elements, in the same method. Most of those were relaxed by a learned potential and then loosely by DFT, which in a few left the potential's cell as it was.", "In our tests the cohesive energies of 22 transition metals missed by 0.4 eV per atom on average, and a compound carries its elements' errors in proportion.", "A label such as O1 counts that element's sites, in the structure's order.", "The formation energy is relative to bcc Ba, hcp Hf and O₂ molecules.", "Our list of phases has no other structure of this formula, so none was compared.", "The relaxed crystal is itself among the listed phases, one from the Materials Project.", "The gap in r²SCAN is typically 20 to 30% too narrow, by our tests."], "structure": {"cell": {"a": 10.761}, "sites": [["Ba", "24d", 0, 0.25, 0.25], ["Hf", "4a", 0, 0, 0], ["O", "8c", 0.25, 0.25, 0.25], ["O", "24e", 0.1992, 0, 0]], "relaxed_in": "r²SCAN", "before_relaxation": {"source": "a calculated one from the Alexandria database", "space_group": "Fm-3m", "cell": {"a": 10.884}, "sites": [["Ba", "24d", 0, 0.25, 0.25], ["Hf", "4a", 0, 0, 0], ["O", "8c", 0.25, 0.25, 0.25], ["O", "24e", 0.1986, 0, 0]]}}, "values": {"formation_energy_eV_per_atom": -3.002, "energy_above_hull_meV_per_atom": 67, "cohesive_energy_eV_per_atom": 5.76, "band_gap_eV": 2.82, "gap_is_direct": true, "least_direct_gap_eV": 2.82, "density_g_per_cm3": 6.03, "volume_Å3_per_atom": 20.77, "magnetic_order": "none", "formation_energy_with_spin_orbit_eV_per_atom": -3.002, "band_gap_with_spin_orbit_eV": 2.75, "least_direct_gap_with_spin_orbit_eV": 2.75, "dimensions_of_bonding": 3, "is_polar": false, "nearest_neighbours_Å": {"Hf–O": 2.14, "Ba–O": 2.69}, "neighbours": {"Ba": "6 O (2 at 2.69 and 4 at 2.75 Å) [BaO₆ octahedron, angles 67 to 113°]", "Hf": "6 O at 2.14 Å [HfO₆ octahedron]", "O1": "6 Ba at 2.69 Å", "O2": "1 Hf at 2.14 Å and 4 Ba at 2.75 Å"}, "shortest_distances_of_other_pairs_Å": {"Ba–Ba": 3.8, "Ba–Hf": 3.8}, "lowest_mixture_of_other_formulas": [{"formula": "BaO", "space_group": "Fm-3m", "share_of_atoms": 0.533, "formation_energy_eV_per_atom": -2.759, "structure_is_from": "the Materials Project"}, {"formula": "Ba2HfO4", "space_group": "I4/mmm", "share_of_atoms": 0.467, "formation_energy_eV_per_atom": -3.422, "structure_is_from": "the Materials Project"}], "energy_above_that_mixture_meV_per_atom": 67}, "notes_on_the_results": {"notes": ["Through its 6 O, Ba shares edges with 8 Ba and 2 Hf, and corners with 6 Ba (Ba–O–Ba 157 to 180°). Through its 6 O, Hf shares edges with 12 Ba.", "No moments survive from a start with parallel spins.", "The band gap is direct, at Γ."]}, "run_times": {"relaxation_and_ground_state": ["The learned potential PET-MAD, first guess at the structure, which DFT may not use (15 atoms): 11 s on 4 vCPUs (AMD EPYC).", "r²SCAN single point, 3 runs (15 atoms): from 7 s (3×3×3 k-mesh) to 9 s (5×5×5 k-mesh) on 4 vCPUs (AMD EPYC), summing to 24 s.", "r²SCAN relaxation (15 atoms, 3×3×3 k-mesh, 4 steps): 9 s on 4 vCPUs (AMD EPYC).", "r²SCAN single point with band energies, 2 runs (15 atoms, 3×3×3 k-mesh): 9 s (bands at 20 k-points) and 9 s (bands at 5 k-points) on 4 vCPUs (AMD EPYC).", "r²SCAN+SOC single point with band energies (15 atoms, 3×3×3 k-mesh, bands at 7 k-points): 8 s on 16 vCPUs (AMD EPYC).", "Together these used 6.3 vCPU-minutes."]}}